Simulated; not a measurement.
{"formula": "Cs2TlWF6", "space_group": "Fm-3m", "property": "relaxed structure and formation energy", "method": {"name": "r²SCAN+U (U = 3 eV on W)", "program": "dft", "known_error": "On oxides and halides with a U in our tests, it missed measured formation enthalpies by 0.03 eV per atom and volumes by 1% on average. Its competing phases and elements may have used any of our builds. Put on one zero, their energies agreed within 0.13 meV per atom in nine of ten, but about one magnetic run in fifty ended in another state."}, "notes": ["A learned potential took the relaxation's first steps, and DFT finished it. No distortion of lower symmetry was looked for, except any that an order of spins or orbitals brings, so the crystal may be unstable against one.", "The values with spin–orbit coupling rest on a further run, with no atom moved and the spins started along c. All the others leave it out.", "The hull is built from a list of measured and predicted phases of these elements, in the same method. Most of those were relaxed by a learned potential and then loosely by DFT, which in a few left the potential's cell as it was.", "The energies of the metals with a U, and of O₂, F₂ and Cl₂, each have a shift that is fitted to measured formation enthalpies.", "In our tests on fluorides of Cr and Co, the method favoured the metal's higher valence by about 0.2 eV per metal atom, which bears on the energy above the hull.", "The formation energy is relative to bcc Cs, hcp Tl, W's fitted energy and F₂'s fitted energy.", "Our list of phases has no other structure of this formula, so none was compared.", "The formation energy isn't corrected for spin–orbit coupling.", "The gap in r²SCAN+U may be too narrow, but a U on Mo or W can also open a gap in a crystal that is really a metal.", "The magnetic orders were compared without spin–orbit coupling, which is strong on W, and can change which is lowest.", "r²SCAN+U can choose the wrong magnetic order, or give one to a crystal that really has none."], "caution": "Some of these results are doubtful; see the notes after them.", "values": {"formation_energy_eV_per_atom": -2.66, "energy_above_hull_meV_per_atom": 29, "band_gap_eV": 3.27, "gap_is_direct": false, "least_direct_gap_eV": 3.32, "density_g_per_cm3": 6.07, "volume_Å3_per_atom": 21.02, "magnetic_order": "ferromagnetic", "kind_of_order_is_decided_in_this_method": false, "net_moment_μB_per_formula_unit": 3.0, "band_gap_with_spin_orbit_eV": 2.84, "dimensions_of_bonding": 3, "is_polar": false, "nearest_neighbours_Å": {"W–F": 2.08, "Tl–F": 2.64, "Cs–F": 3.35}, "neighbours": {"Cs": "12 F at 3.35 Å [CsF₁₂ cuboctahedron]", "Tl": "6 F at 2.64 Å [TlF₆ octahedron]", "W": "6 F at 2.08 Å [WF₆ octahedron]", "F": "1 W at 2.08 Å, 1 Tl at 2.64 Å (W–F–Tl 180°) and 4 Cs at 3.35 Å"}, "lowest_mixture_of_other_formulas": [{"formula": "Cs2WF6", "space_group": "P-3m1", "share_of_atoms": 0.9, "formation_energy_eV_per_atom": -2.988, "structure_is_from": "our own calculations"}, {"formula": "Tl", "share_of_atoms": 0.1}], "energy_above_that_mixture_meV_per_atom": 29}, "structure": {"cell": {"a": 9.439}, "sites": [["Cs", "8c", 0.25, 0.25, 0.25], ["Tl", "4a", 0, 0, 0], ["W", "4b", 0.5, 0.5, 0.5], ["F", "24e", 0.2801, 0, 0]], "relaxed_in": "r²SCAN+U (U = 3 eV on W)", "before_relaxation": {"source": "a guess, made by putting other elements into a known structure and scaling its cell", "space_group": "Fm-3m", "cell": {"a": 9.498}, "sites": [["Cs", "8c", 0.25, 0.25, 0.25], ["Tl", "4a", 0, 0, 0], ["W", "4b", 0.5, 0.5, 0.5], ["F", "24e", 0.282, 0, 0]]}}, "notes_on_the_results": {"notes": ["Another state ties with parallel spins, which are shown by convention.", "The lowest orders that were compared lie within 1 meV per magnetic atom of each other, so in this method the crystal would order only below about 10 K, if at all, unless other pairs of spins couple more strongly.", "Through its 6 F, Tl shares corners with 6 W. Through its 6 F, W shares corners with 6 Tl. That count leaves out Cs.", "The magnetic order is undecided, since the lowest states are too close to rank with confidence.", "The gap depends on the order: in r²SCAN+U and on the same k-points, another state, with opposed spins and no net moment, has a gap that is 0.10 eV wider.", "Occupations of the d shells' natural orbitals, out of 1 for each spin, with U = 3 eV on W: W, majority 0.99 × 3, 0.22 × 2 and minority 0.20 × 2, 0.09 × 3.", "The band gap is indirect, from X to a point near k = (0.48, 0, 0). Both edges of the gap belong to the majority spin. The least direct gap within one spin lies at a point near k = (0.48, 0, 0). Here k is in the reciprocal axes of the conventional cell."]}, "run_times": {"relaxation_and_ground_state": ["The learned potential PET-MAD, first guess at the structure, which DFT may not use (10 atoms): 14 s on 4 vCPUs (AMD EPYC).", "r²SCAN+U single point, 5 runs (spin-polarised): from 7 s (10 atoms, 4×4×4 k-mesh, light settings) to 14 s (20 atoms, 32 k-points, light settings) on 4 vCPUs (Intel Xeon), summing to 58 s.", "r²SCAN+U single point (20 atoms, 108 k-points, spin-polarised): 10 s on 16 vCPUs (Intel Xeon).", "r²SCAN+U relaxation (10 atoms, 4×4×4 k-mesh, spin-polarised, 5 steps): 13 s on 4 vCPUs (Intel Xeon).", "r²SCAN+U single point (10 atoms, 4×4×4 k-mesh, light settings): 7 s on 4 vCPUs (Intel Xeon).", "r²SCAN+U single point with band energies, 4 runs (10 atoms, spin-polarised): from 14 s (3×3×3 k-mesh, bands at 11 k-points) to 32 s (6×6×6 k-mesh, bands at 21 k-points) on 4 vCPUs (Intel Xeon), summing to 1.7 min.", "r²SCAN+U+SOC single point with band energies (10 atoms, 3×3×3 k-mesh, bands at 11 k-points): 32 s on 4 vCPUs (Intel Xeon).", "r²SCAN+U+SOC single point with band energies (10 atoms, 3×3×3 k-mesh, with a search for the band edges over many further k-points): 23 s on 16 vCPUs (Intel Xeon).", "Together these used 24 vCPU-minutes."]}}